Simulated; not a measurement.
{"material": "amorphous SiO₂/largely crystalline HfO₂ with an oxide layer of 75% B and 25% Ba", "family": "dipole layers between amorphous silica and largely crystalline hafnia", "design": {"dopant": "B", "codopant": "Ba", "share": 25}, "added_cations_1e14_per_cm2": {"B": 5.44, "Ba": 1.81}, "method": "Learned potentials made this structure. NEP89 quenched the two films, and PET-MAD relaxed them, and then, with every mass set to 25 u, melted the middle of the stack at 5000 K, held it at 3200 K for 4.5 ps, cooled it to 1400 K in 9 ps and then to 100 K, and relaxed it. r²SCAN at 500 eV (PAW, Γ point, dipole correction) then relaxed it for up to 12 steps, towards 0.12 eV/Å. Atoms tagged 0 stayed where the potentials put them, and those tagged 2 moved as one body. The undoped stacks' and crystalline oxides' values were calculated beforehand in the DFT code, with the same PAW files. A threshold shift is the vacuum step of a blank, which is the same stack with a layer of HfO₂, less this stack's.", "check_against_measurements": "This method missed its check: for six elements, differences between mean shifts were 0.32 V off, where 0.25 was allowed and predicting no change gives 0.44. That supports a large change's direction, and not its size. The other quantities are unchecked. No measured shift was compared for B. No measured shift was compared for Ba.", "limits": "There is no silicon channel, gate metal or fixed charge, and the layer was put at the interface by hand. The potentials have no explicit long-range electrostatics. PET-MAD's energies favour large dipoles more than r²SCAN's do, so it probably exaggerates differences between layers. The slab's free faces can set its gap. The melt's height is fixed by an assumed volume for each oxide, which the added thickness mostly repeats.", "note": "This is one small glass. Its step scatters from glass to glass by 0.6 to 1.2 V, depending on the layer, so only the mean of many is a prediction. A state's shares are as the DFT code divides it among the atoms, and another division would give other shares.", "zero_of_the_shifts": "The blank only adds HfO₂ to HfO₂, which should shift nothing, yet its vacuum step lies 0.26 ± 0.05 V from that of the stack with no layer, for an unknown cause. So the zero of these shifts is unsure by about that much, and those from the blank were mostly more negative than the measured ones.", "threshold_shift_of_all_cells_V": {"mean": -0.662, "standard_error": 0.083, "cells": 128, "mean_from_the_stack_with_no_layer": -0.397}, "r2SCAN": {"vacuum_step_hafnia_less_silica_eV": -0.482, "slab_gap_eV": 4.503, "highest_filled_state_shares": {"Si": 0.0, "O": 0.96, "Hf": 0.04, "Ba": 0.0, "B": 0.0}, "lowest_empty_state_shares": {"Si": 0.0, "O": 0.4, "Hf": 0.6, "Ba": 0.0, "B": 0.0}, "threshold_shift_V": -1.026, "largest_force_left_eV_per_angstrom": 0.063, "dopants": {"B": {"effective_coordination_number": 2.95, "oxygen_bond_angstrom": 1.371, "share_of_its_oxygens_on_Si": 0.47, "share_of_its_oxygens_on_Hf": 0.47}, "Ba": {"effective_coordination_number": 5.89, "oxygen_bond_angstrom": 2.728, "share_of_its_oxygens_on_Si": 0.38, "share_of_its_oxygens_on_Hf": 0.69}}, "Si_O_Si_bridges": 41, "oxygens_on_one_Si": 14, "O_O_bonds": 0}, "structure_from_the_learned_potentials": {"cell_angstrom": [10.5, 10.5, 29.0], "elements": "Si O O O O O O Si O Si O O Si O Si Si O O O O O O O Si O Si Si Si O Si O O Si O Si O O O Si Si O O O O O O Si Si O O O O O O Si Si O O O O O Si Si O O O O Si O Si O Si O Hf Hf O Hf Hf Hf O O Hf Hf O O Hf Hf O Hf O O O O O O O Hf O Hf Hf O O O Hf O O O O O O Hf O O Hf O O O Hf O O O Hf O O O Hf O Hf O O O O O O O Hf Hf O Hf Hf O O O O O O Ba B Ba O O O O B O B B O B O B O O", "tags": "0001010101010001011001101010100111000001011010011110001100101100101111101222212122212212112121222111122122112211111112222221122111212121122121111111111111111111111", "positions_angstrom": [[4.192, 7.309, 6.27], [10.113, 2.678, 6.946], [5.676, 0.878, 5.148], [4.435, 4.593, 12.229], [7.445, 2.252, 6.653], [3.027, 6.68, 12.277], [2.158, 2.069, 6.424], [5.638, 9.957, 10.97], [2.629, 6.923, 6.042], [0.7, 0.673, 11.536], [1.363, 6.406, 8.37], [2.722, 4.988, 10.234], [7.486, 5.762, 8.604], [6.693, 7.176, 8.491], [5.198, 10.013, 5.967], [8.517, 0.27, 9.804], [8.448, 8.192, 6.403], [7.65, 5.15, 10.072], [7.278, 5.985, 12.514], [10.499, 6.681, 6.003], [5.989, 3.708, 5.28], [4.311, 2.782, 10.361], [5.348, 9.587, 12.52], [3.377, 1.341, 7.22], [8.411, 0.071, 14.041], [1.363, 6.176, 6.743], [9.635, 1.168, 13.984], [5.959, 2.256, 6.03], [7.092, 0.228, 10.7], [1.162, 3.162, 7.106], [6.44, 9.789, 6.988], [9.147, 4.265, 12.109], [1.439, 4.956, 9.311], [0.206, 5.132, 10.33], [8.837, 1.728, 7.251], [5.156, 6.067, 5.91], [8.263, 9.516, 8.806], [6.666, 4.734, 7.65], [5.213, 7.354, 9.108], [10.305, 5.39, 11.876], [4.788, 8.552, 5.364], [0.355, 2.798, 16.657], [4.852, 6.274, 10.233], [4.737, 2.256, 7.13], [10.0, 0.095, 10.521], [1.644, 3.34, 8.662], [6.424, 5.077, 6.056], [9.432, 3.212, 16.014], [8.19, 2.663, 16.885], [2.681, 6.283, 14.547], [1.838, 1.723, 10.928], [8.926, 6.031, 7.921], [8.643, 1.626, 8.858], [3.774, 10.405, 6.636], [5.012, 3.107, 11.827], [7.646, 4.632, 11.603], [4.245, 7.67, 7.868], [7.83, 5.786, 5.556], [5.402, 8.734, 9.96], [1.404, 4.589, 6.42], [9.508, 6.81, 12.098], [8.504, 9.034, 14.617], [8.938, 6.659, 6.41], [8.978, 0.225, 6.638], [10.24, 1.503, 12.534], [2.813, 1.052, 8.717], [1.059, 5.453, 12.919], [3.269, 1.542, 10.166], [4.184, 0.32, 10.798], [3.746, 5.658, 11.234], [6.626, 3.4, 11.76], [8.029, 9.513, 7.196], [1.73, 10.182, 12.306], [9.561, 1.534, 23.425], [4.313, 9.368, 22.324], [0.814, 7.929, 23.849], [6.062, 1.533, 23.426], [1.117, 3.05, 18.468], [9.561, 6.784, 23.424], [0.476, 1.456, 19.546], [2.563, 8.251, 22.032], [7.811, 9.371, 22.328], [2.562, 6.78, 23.421], [4.328, 4.521, 20.252], [0.809, 5.488, 23.791], [0.812, 4.117, 22.323], [9.565, 5.808, 19.793], [7.807, 5.49, 23.798], [2.38, 0.145, 19.657], [3.404, 0.97, 14.947], [7.813, 2.683, 23.852], [8.048, 1.474, 19.687], [6.062, 3.003, 22.036], [2.458, 8.956, 18.519], [7.813, 7.932, 23.852], [4.311, 7.929, 23.85], [7.811, 4.12, 22.326], [2.509, 4.459, 18.1], [7.726, 8.222, 17.962], [6.225, 0.329, 19.728], [5.761, 1.933, 18.693], [2.562, 3.001, 22.031], [4.31, 2.68, 23.85], [4.426, 8.466, 17.995], [7.807, 0.241, 23.8], [9.55, 0.281, 21.841], [0.33, 0.54, 14.868], [4.58, 1.986, 12.855], [0.814, 2.679, 23.849], [2.558, 0.276, 21.839], [2.637, 5.591, 19.711], [7.802, 9.488, 20.222], [9.346, 4.88, 15.867], [3.589, 0.164, 13.048], [4.327, 9.93, 20.047], [0.814, 6.8, 19.413], [9.527, 9.329, 18.128], [0.813, 9.367, 22.324], [9.561, 8.255, 22.036], [6.057, 0.28, 21.84], [0.809, 0.238, 23.793], [4.312, 4.118, 22.323], [2.559, 5.526, 21.839], [2.688, 1.721, 18.487], [3.587, 9.238, 14.493], [6.062, 6.781, 23.425], [6.056, 5.53, 21.838], [5.922, 5.807, 19.54], [1.287, 9.514, 16.356], [1.391, 6.74, 16.519], [4.312, 0.238, 23.796], [9.369, 6.794, 17.423], [6.063, 8.254, 22.037], [0.739, 9.53, 20.268], [9.55, 5.53, 21.839], [7.402, 3.097, 18.626], [9.536, 0.098, 19.756], [9.562, 3.005, 22.036], [2.562, 1.531, 23.423], [0.736, 8.156, 17.767], [4.312, 5.487, 23.794], [7.865, 6.873, 19.595], [7.843, 4.36, 20.195], [0.82, 4.297, 20.195], [6.242, 9.59, 18.18], [6.1, 4.514, 18.092], [5.352, 7.453, 14.332], [0.434, 9.781, 15.38], [4.262, 2.748, 16.789], [9.21, 2.611, 14.536], [10.073, 8.766, 14.931], [4.125, 6.962, 19.474], [7.588, 8.632, 15.878], [9.477, 5.467, 17.081], [4.191, 10.022, 16.695], [2.191, 6.157, 13.289], [8.277, 6.95, 12.675], [9.635, 4.584, 18.174], [2.569, 6.776, 15.887], [7.948, 8.044, 13.411], [3.644, 10.222, 15.493], [3.723, 7.228, 16.453], [6.032, 7.124, 17.836]]}, "structure_after_r2SCAN": {"cell_angstrom": [10.5, 10.5, 29.0], "elements": "Si O O O O O O Si O Si O O Si O Si Si O O O O O O O Si O Si Si Si O Si O O Si O Si O O O Si Si O O O O O O Si Si O O O O O O Si Si O O O O O Si Si O O O O Si O Si O Si O Hf Hf O Hf Hf Hf O O Hf Hf O O Hf Hf O Hf O O O O O O O Hf O Hf Hf O O O Hf O O O O O O Hf O O Hf O O O Hf O O O Hf O O O Hf O Hf O O O O O O O Hf Hf O Hf Hf O O O O O O Ba B Ba O O O O B O B B O B O B O O", "tags": "0001010101010001011001101010100111000001011010011110001100101100101111101222212122212212112121222111122122112211111112222221122111212121122121111111111111111111111", "positions_angstrom": [[4.192, 7.309, 6.27], [10.113, 2.678, 6.946], [5.676, 0.878, 5.148], [4.382, 4.575, 12.232], [7.445, 2.252, 6.653], [2.953, 6.654, 12.29], [2.158, 2.069, 6.424], [5.607, 9.946, 10.976], [2.629, 6.923, 6.042], [0.638, 0.614, 11.571], [1.363, 6.406, 8.37], [2.705, 5.0, 10.228], [7.486, 5.762, 8.604], [6.693, 7.176, 8.491], [5.198, 10.013, 5.967], [8.485, 0.27, 9.81], [8.448, 8.192, 6.403], [7.608, 5.132, 10.065], [7.198, 5.876, 12.531], [10.499, 6.681, 6.003], [5.989, 3.708, 5.28], [4.225, 2.755, 10.38], [5.326, 9.552, 12.516], [3.377, 1.341, 7.22], [8.264, -0.083, 14.045], [1.363, 6.176, 6.743], [9.473, 1.032, 14.002], [5.959, 2.256, 6.03], [7.052, 0.235, 10.685], [1.162, 3.162, 7.106], [6.44, 9.789, 6.988], [9.09, 4.181, 12.052], [1.421, 4.956, 9.312], [0.163, 5.121, 10.3], [8.837, 1.728, 7.251], [5.156, 6.067, 5.91], [8.263, 9.516, 8.806], [6.666, 4.734, 7.65], [5.213, 7.354, 9.108], [10.227, 5.334, 11.845], [4.788, 8.552, 5.364], [-0.026, 2.61, 16.742], [4.825, 6.3, 10.255], [4.737, 2.256, 7.13], [9.953, 0.062, 10.531], [1.644, 3.34, 8.662], [6.424, 5.077, 6.056], [9.074, 3.025, 16.049], [7.797, 2.473, 16.865], [2.539, 6.195, 14.544], [1.758, 1.672, 10.934], [8.926, 6.031, 7.921], [8.643, 1.626, 8.858], [3.774, 10.405, 6.636], [4.931, 3.075, 11.84], [7.579, 4.563, 11.584], [4.245, 7.67, 7.868], [7.83, 5.786, 5.556], [5.399, 8.75, 9.93], [1.404, 4.589, 6.42], [9.411, 6.735, 12.117], [8.304, 8.918, 14.719], [8.938, 6.659, 6.41], [8.978, 0.225, 6.638], [10.153, 1.392, 12.588], [2.813, 1.052, 8.717], [0.989, 5.383, 12.865], [3.202, 1.503, 10.197], [4.133, 0.281, 10.806], [3.715, 5.665, 11.246], [6.547, 3.34, 11.722], [8.029, 9.513, 7.196], [1.685, 10.121, 12.308], [9.237, 1.353, 23.473], [3.99, 9.186, 22.372], [0.491, 7.747, 23.896], [5.738, 1.351, 23.473], [0.796, 2.86, 18.528], [9.237, 6.602, 23.472], [0.165, 1.273, 19.608], [2.239, 8.07, 22.079], [7.487, 9.189, 22.375], [2.239, 6.599, 23.469], [4.008, 4.332, 20.29], [0.485, 5.307, 23.838], [0.488, 3.936, 22.37], [9.256, 5.627, 19.846], [7.483, 5.309, 23.845], [2.057, -0.049, 19.702], [3.288, 0.844, 14.953], [7.49, 2.501, 23.899], [7.751, 1.293, 19.688], [5.739, 2.822, 22.084], [2.152, 8.733, 18.594], [7.49, 7.751, 23.899], [3.988, 7.748, 23.898], [7.487, 3.939, 22.373], [2.171, 4.281, 18.143], [7.424, 8.077, 18.072], [5.91, 0.175, 19.78], [5.449, 1.794, 18.786], [2.239, 2.819, 22.078], [3.986, 2.498, 23.897], [4.125, 8.318, 18.071], [7.484, 0.06, 23.848], [9.226, 0.1, 21.888], [0.16, 0.42, 14.904], [4.489, 1.955, 12.868], [0.491, 2.498, 23.897], [2.234, 0.095, 21.887], [2.325, 5.41, 19.757], [7.49, 9.306, 20.252], [8.97, 4.692, 15.915], [3.554, 0.082, 13.062], [4.015, 9.752, 20.078], [0.501, 6.609, 19.41], [9.238, 9.151, 18.176], [0.489, 9.186, 22.371], [9.237, 8.074, 22.084], [5.734, 0.099, 21.887], [0.485, 0.057, 23.84], [3.988, 3.937, 22.37], [2.235, 5.345, 21.886], [2.37, 1.548, 18.555], [3.526, 9.122, 14.476], [5.739, 6.6, 23.472], [5.732, 5.348, 21.886], [5.613, 5.617, 19.595], [1.064, 9.478, 16.514], [1.118, 6.643, 16.446], [3.989, 0.057, 23.843], [9.047, 6.608, 17.455], [5.74, 8.072, 22.084], [0.424, 9.344, 20.322], [9.226, 5.349, 21.886], [7.109, 2.931, 18.662], [9.231, -0.085, 19.808], [9.238, 2.824, 22.084], [2.239, 1.35, 23.47], [0.433, 7.983, 17.768], [3.988, 5.306, 23.842], [7.564, 6.699, 19.662], [7.506, 4.18, 20.248], [0.49, 4.118, 20.231], [5.938, 9.444, 18.231], [5.809, 4.355, 18.125], [5.247, 7.271, 14.504], [0.225, 9.706, 15.518], [3.962, 2.606, 16.894], [8.957, 2.449, 14.546], [9.846, 8.67, 15.155], [3.822, 6.763, 19.509], [7.314, 8.54, 15.93], [9.095, 5.278, 17.133], [3.897, 9.858, 16.751], [2.098, 6.096, 13.27], [8.186, 6.842, 12.721], [9.218, 4.389, 18.229], [2.332, 6.664, 15.886], [7.848, 7.884, 13.512], [3.495, 10.086, 15.502], [3.467, 7.078, 16.507], [5.745, 6.973, 17.892]]}, "run_times": ["melt and quench of 2 cells with the learned potential PET-MAD, 64 runs (163 atoms): 2,264 to 5,945 s each on 4 vCPUs (AMD EPYC, Intel Xeon).", "r²SCAN relaxation, 128 runs (163 atoms): 100 to 1,123 s each on 16 vCPUs (AMD EPYC, Intel Xeon).", "HSE06 single point, 4 runs (163 atoms): 363 to 443 s each on 16 vCPUs (AMD EPYC)."]}